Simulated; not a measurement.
{"material": "PdSn₄ on AlGaN₂(000-1)", "family": "contacts to nitride semiconductors", "design": {"semiconductor": "AlGaN2", "face": "(000-1)", "contact": "PdSn4"}, "name": "PdSn₄ on AlGaN₂(000-1)", "semiconductor": "AlGaN2", "semiconductor_face": "(000-1)", "contact": "PdSn4", "contact_structure": "relaxed from COD 1536196", "contact_space_group": "Ccce", "spin": "none, so any magnetic order is left out", "terminating_element": null, "segregated_element": null, "method": "Periodic cells of alternating semiconductor and contact, each with two interfaces and its own orientation of the contact, which takes the strain. The learned potential PET-MAD chose each cell's endings and arrangement. Our DFT code then relaxed all but the semiconductor's middle in r²SCAN (PAW, 480 eV). A barrier joins r²SCAN's Fermi level to the bulk's HSE06 band edges through the electrostatic potential in that middle, with spin–orbit coupling in the valence edge. It is the named face's, and the interface energy is the mean of that face's and the opposite one's. The interface energy is against the bulk semiconductor and the strained contact, whose strain energy is the learned potential's, at the chemical potentials given, which are in the middle of any range that is left free, and against the pure element for any added atoms. That with no reservoir has each cell at the potentials that favour it least, of those that the two crystals allow with the difference between the two mixed elements held as given. A relaxation has settled once its forces are under 0.12 eV/Å and the next step promises under 0.03 eV, or once they are under 0.35 eV/Å and two steps have gained under 0.03 eV.", "check_against_measurements": {"summary": "This method failed its comparison with measurements on such contacts. Against published electron barriers of 13 contacts on GaN and AlN, it was 1.16 eV off (root mean square), though studies of n-type and p-type layers differ by more than that among themselves. Within one study, the difference between two contacts was 1.00 eV off, which is worse than the 0.42 eV of predicting none. AlGaN₂, BN, most compounds and interface energies are unchecked. That comparison came before the search was made to favour stoichiometric faces, and a rerun of most of its cases was still worse than predicting none. The calculated gaps of GaN and AlN are 3.15 and 5.61 eV, against a measured 3.43 (Liu et al., MRS Proceedings) and 6.02 (Physical Review B 82, 075208, 2010). So these values are this method's, and aren't known to be a real contact's.", "properties": {}}, "notes": ["with one cell, the barrier is that of the arrangement found, and another search could give a different one", "across this face the ordered alloy is a stack of pure planes, and each face is tried with only three of its four endings, so which parent compound's layer the contact meets, and a surplus of up to a plane, needn't be a preference", "on this polar face the barrier is rough, as the potential's slope in the semiconductor's middle is followed in a straight line to the face", "every interface is clean and at 0 K; the search lets the outer 3 to 4 Å of each crystal mix, which for a reactive metal can take up most or all of the contact, as that may be only 11 Å thick", "the search is short and can miss the lowest arrangement, and the barriers have no image lowering or band bending", "the k-mesh is shifted to leave out the zone's centre, so states at a band's very edge aren't sampled; a negative barrier means that the Fermi level lies in the band, and its size is rough", "VASP supplied the band edges' small steps from the k-mesh to the true extrema, and the spin–orbit shift", "the two mixed elements' chemical potentials differ as the energies of formation of AlN and GaN do, or as nearly as the contact allows", "in choosing the cells, any more or less N than a stoichiometric face has was priced at whichever end of the semiconductor's range of chemical potentials favours it least", "AlGaN₂ is an ordered crystal, which stands for the alloy with equal parts", "the search could add or remove outer atoms, so the element that meets the contact needn't be the one that usually ends this face"], "electron_barrier_eV": 1.71, "hole_barrier_eV": 2.47, "hse06_band_gap_eV": 4.18, "interface_energy_J_per_m2": 1.72, "interface_energy_with_no_reservoir_J_per_m2": 1.75, "values_are": "means over the cells", "cells_without_a_result": 0, "barrier_standard_error_eV": 0.27, "barrier_standard_error_is": "from the 0.27 eV by which such a contact's cells usually scatter", "chemical_potentials_against_the_elements_eV": {"Al": -2.6, "Ga": -0.65, "N": -0.65, "Pd": -0.63, "Sn": -0.16}, "cells": [{"contact_face": "(001)", "contact_strains_percent": [-3.1, -5.7], "area_angstrom2": 34.3, "formula": "Al20Ga16N36Pd5Sn19", "electron_barrier_eV": 1.71, "hole_barrier_eV": 2.47, "interface_energy_J_per_m2": 1.72, "rough_electron_barrier_at_the_opposite_face_eV": 1.55, "k_mesh": [6, 6, 1], "largest_force_eV_per_angstrom": 0.034, "relaxation_settled": true, "thickest_mixed_layer_angstrom": 0.0, "contact_atoms": 24, "contact_atoms_over_3.6_angstrom_from_the_semiconductors": 16, "structure_from_the_learned_potential": {"lattice_angstrom": [[6.291, 0.0, 0.0], [3.145, 5.448, 0.0], [3.402, 1.644, 39.443]], "species": ["Sn", "Sn", "Pd", "Sn", "Sn", "Pd", "Sn", "Al", "Al", "N", "N", "N", "N", "Al", "Al", "Ga", "Ga", "N", "N", "N", "N", "Ga", "Ga", "Al", "Al", "Al", "Al", "N", "N", "N", "N", "Ga", "Ga", "Ga", "Ga", "N", "N", "N", "N", "Al", "Al", "Al", "Al", "N", "N", "N", "N", "Ga", "Ga", "Ga", "Ga", "N", "N", "N", "N", "Al", "Al", "Al", "Al", "N", "N", "N", "N", "Ga", "Ga", "Ga", "Ga", "N", "N", "N", "N", "Al", "Al", "Al", "Al", "N", "N", "N", "N", "Sn", "Sn", "Sn", "Sn", "Pd", "Sn", "Sn", "Sn", "Sn", "Pd", "Sn", "Sn", "Sn", "Sn", "Pd", "Sn", "Sn"], "cartesian_positions_angstrom": [[4.782, 3.813, -15.943], [4.561, -1.381, -15.615], [4.705, 1.243, -14.902], [0.539, 0.041, -13.577], [2.708, 1.874, -13.192], [4.606, -1.067, -12.697], [5.549, 2.969, -12.986], [1.584, 2.782, -10.511], [3.096, 5.413, -10.53], [6.3, 3.635, -9.85], [4.722, 0.905, -9.885], [1.568, 0.901, -10.049], [3.159, 3.63, -9.881], [4.727, 2.718, -10.353], [6.346, 5.421, -10.53], [1.571, 0.904, -7.981], [3.145, 3.632, -7.898], [4.718, 2.721, -7.275], [6.278, 5.458, -7.286], [1.577, 2.706, -7.288], [3.155, 5.452, -7.289], [4.718, 0.901, -7.9], [6.297, 3.636, -7.886], [0.005, 0.001, -5.374], [7.866, 2.717, -5.374], [6.287, 5.452, -5.374], [4.72, 2.722, -5.368], [4.719, 0.904, -4.821], [6.293, 3.632, -4.824], [1.572, 0.906, -4.813], [3.145, 3.631, -4.821], [4.718, 0.908, -2.846], [6.291, 3.632, -2.846], [1.573, 0.908, -2.846], [3.145, 3.632, -2.846], [0.0, 0.0, -2.178], [7.864, 2.724, -2.178], [6.291, 5.448, -2.178], [4.718, 2.724, -2.178], [0.0, 0.0, -0.286], [7.864, 2.724, -0.286], [6.291, 5.448, -0.286], [4.718, 2.724, -0.286], [4.718, 0.908, 0.286], [6.291, 3.632, 0.286], [1.573, 0.908, 0.286], [3.145, 3.632, 0.286], [4.718, 0.908, 2.252], [6.291, 3.632, 2.252], [1.573, 0.908, 2.252], [3.145, 3.632, 2.252], [0.0, 0.0, 2.919], [7.864, 2.724, 2.919], [6.291, 5.448, 2.919], [4.718, 2.724, 2.919], [0.001, 0.0, 4.806], [7.865, 2.725, 4.806], [6.292, 5.448, 4.805], [4.719, 2.725, 4.806], [4.718, 0.908, 5.392], [6.291, 3.632, 5.393], [1.574, 0.907, 5.392], [3.146, 3.632, 5.394], [4.717, 0.909, 7.341], [1.574, 0.909, 7.342], [6.291, 3.634, 7.344], [3.145, 3.633, 7.345], [1.57, 2.723, 8.023], [6.29, 0.004, 8.022], [4.72, 2.724, 8.023], [3.145, 0.002, 8.032], [1.575, 2.727, 9.9], [3.147, 5.447, 9.898], [4.718, 2.729, 9.9], [3.147, 0.001, 9.912], [3.145, 3.633, 10.464], [6.291, 3.636, 10.498], [1.574, 0.906, 10.506], [4.718, 0.908, 10.506], [3.139, 3.654, 12.666], [1.496, 0.951, 12.698], [6.306, 3.558, 12.702], [4.799, 0.956, 12.694], [3.154, 0.061, 14.656], [3.2, 2.616, 15.73], [6.185, 2.994, 15.94], [1.509, 0.25, 16.867], [8.071, 5.325, 16.761], [7.949, 2.791, 18.076], [5.68, 3.941, 19.132], [3.926, 1.605, 19.04], [8.674, 4.404, 20.187], [1.016, 1.279, 20.319], [3.272, 0.085, 21.329], [3.392, 2.618, 22.379], [6.267, 3.05, 22.563]]}, "structure_relaxed_in_r2scan": {"lattice_angstrom": [[6.291, 0.0, 0.0], [3.145, 5.448, 0.0], [3.455, 1.668, 39.507]], "species": ["Sn", "Sn", "Pd", "Sn", "Sn", "Pd", "Sn", "Al", "Al", "N", "N", "N", "N", "Al", "Al", "Ga", "Ga", "N", "N", "N", "N", "Ga", "Ga", "Al", "Al", "Al", "Al", "N", "N", "N", "N", "Ga", "Ga", "Ga", "Ga", "N", "N", "N", "N", "Al", "Al", "Al", "Al", "N", "N", "N", "N", "Ga", "Ga", "Ga", "Ga", "N", "N", "N", "N", "Al", "Al", "Al", "Al", "N", "N", "N", "N", "Ga", "Ga", "Ga", "Ga", "N", "N", "N", "N", "Al", "Al", "Al", "Al", "N", "N", "N", "N", "Sn", "Sn", "Sn", "Sn", "Pd", "Sn", "Sn", "Sn", "Sn", "Pd", "Sn", "Sn", "Sn", "Sn", "Pd", "Sn", "Sn"], "cartesian_positions_angstrom": [[4.78, 3.833, -16.0], [4.565, -1.38, -15.622], [4.686, 1.263, -14.949], [0.468, 0.064, -13.594], [2.817, 1.589, -13.052], [4.625, -1.179, -12.736], [5.52, 2.983, -13.04], [1.583, 2.783, -10.538], [3.092, 5.41, -10.546], [6.294, 3.649, -9.867], [4.728, 0.91, -9.876], [1.551, 0.904, -10.007], [3.163, 3.628, -9.878], [4.728, 2.72, -10.397], [6.343, 5.448, -10.555], [1.564, 0.908, -7.996], [3.148, 3.635, -7.918], [4.722, 2.726, -7.266], [6.278, 5.464, -7.28], [1.575, 2.715, -7.284], [3.154, 5.453, -7.274], [4.721, 0.906, -7.918], [6.296, 3.644, -7.917], [0.004, 0.004, -5.38], [7.864, 2.72, -5.385], [6.285, 5.455, -5.383], [4.719, 2.726, -5.376], [4.718, 0.909, -4.809], [6.293, 3.636, -4.811], [1.572, 0.911, -4.803], [3.144, 3.634, -4.809], [4.718, 0.908, -2.846], [6.291, 3.632, -2.846], [1.573, 0.908, -2.846], [3.145, 3.632, -2.846], [0.0, 0.0, -2.178], [7.864, 2.724, -2.178], [6.291, 5.448, -2.178], [4.718, 2.724, -2.178], [0.0, 0.0, -0.286], [7.864, 2.724, -0.286], [6.291, 5.448, -0.286], [4.718, 2.724, -0.286], [4.718, 0.908, 0.286], [6.291, 3.632, 0.286], [1.573, 0.908, 0.286], [3.145, 3.632, 0.286], [4.718, 0.908, 2.252], [6.291, 3.632, 2.252], [1.573, 0.908, 2.252], [3.145, 3.632, 2.252], [0.0, 0.0, 2.919], [7.864, 2.724, 2.919], [6.291, 5.448, 2.919], [4.718, 2.724, 2.919], [0.001, -0.003, 4.813], [7.864, 2.722, 4.814], [6.291, 5.445, 4.812], [4.718, 2.722, 4.814], [4.718, 0.904, 5.384], [6.291, 3.63, 5.386], [1.574, 0.904, 5.384], [3.146, 3.629, 5.388], [4.718, 0.901, 7.346], [1.574, 0.902, 7.346], [6.292, 3.626, 7.351], [3.147, 3.626, 7.352], [1.573, 2.715, 8.005], [6.292, -0.003, 8.008], [4.721, 2.714, 8.008], [3.146, -0.005, 8.014], [1.577, 2.717, 9.9], [3.149, 5.437, 9.904], [4.719, 2.717, 9.904], [3.144, -0.01, 9.913], [3.148, 3.624, 10.444], [6.294, 3.624, 10.463], [1.575, 0.899, 10.482], [4.718, 0.896, 10.489], [3.144, 3.626, 12.683], [1.496, 0.973, 12.724], [6.31, 3.566, 12.715], [4.788, 0.928, 12.714], [3.145, 0.105, 14.734], [3.178, 2.698, 15.745], [6.178, 2.974, 15.917], [1.482, 0.333, 16.885], [8.05, 5.303, 16.803], [7.935, 2.829, 18.129], [5.668, 4.021, 19.154], [3.918, 1.636, 19.072], [8.654, 4.45, 20.23], [1.003, 1.34, 20.353], [3.252, 0.12, 21.385], [3.41, 2.662, 22.4], [6.292, 3.075, 22.622]]}}], "run_times": ["structure search with the learned potential PET-MAD (96 atoms): 689 s on 16 vCPUs (AMD EPYC).", "r²SCAN relaxation in our DFT code (96 atoms): 245 s on 16 vCPUs (AMD EPYC).", "r²SCAN single point in our DFT code (96 atoms): 362 s on 16 vCPUs (AMD EPYC)."]}